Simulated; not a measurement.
{"material": "bilayer Au₂Se₃O₁₀", "family": "bilayers of layered halides, oxides and other crystals", "design": {"layer": "Au2Se3O10"}, "joint": "bilayer Au₂Se₃O₁₀", "method": "Two layers in vacuum, at 0 K, with their atoms and lattice relaxed in r²SCAN+rVV10 (PAW, 500 eV, and 700 eV for the lattice). They are also pressed up to 1.2 Å closer and relaxed again, and the lower minimum is kept. Stiffnesses are those between the layers' centres of mass, with each plane of atoms free to move as a whole, and that for shear is the mean of two directions. The parted layers keep the joint's lattice. Where a crystal has two unlike gaps that alternate, only one is calculated. Band gaps are found on a k-mesh, where any spin–orbit shift is r²SCAN's, and any shift to HSE06 is interpolated from a mesh that may be coarser. Energies and forces have no spin–orbit coupling or dipole correction. No other stacking, magnetic order or charge-density wave is sought.", "check_against_measurements": {"summary": "The gap was compared with those of 43 bulk crystals (Crystallography Open Database), 36 of them with halogens outermost. On the 40 that gave a value it was 0.02 Å too wide on average, and 0.11 Å off in a change between two of them, against 1.0 Å for predicting none. Only three had gaps under 2 Å, which came out about 0.16 Å too narrow, and without them the error is 0.09 Å against 0.46. All but one had at most 8 atoms in a layer's cell, as only half of the list does. The comparison leaves out hydroxides, which are unchecked, and five layers with pnictogens outermost that had been compared earlier, one of which was 1.1 Å wider than its bulk crystal. The stiffnesses were compared with 13 crystals' each, nearly all from a bulk crystal's elastic constants or vibrations, which needn't be a bilayer's. A change in the shear stiffness was off by a factor of 2.3, against 2.7 for predicting none, and one in the normal stiffness by a factor of 2.6, which is no better than predicting none. Without that same pnictogen the factors are 1.5 and 1.9. The work of separation is unchecked.", "properties": {"gap between the layers": {"bar": "met", "least_change_taken_as_resolved": "0.35 Å"}}, "failed": {"normal stiffness": "an error in a change of 0.96 in the logarithm, against a bar of 0.25 and 0.88 for predicting no change"}}, "start": "The layers began as they lie in a library's structure of the crystal, in space group 36, which a learned potential had relaxed. Their gap began at 0.37 Å. Once relaxed, they were pressed 1.2 Å closer and relaxed again, which led to the same energy, within 0.002 J/m².", "spins": "The calculation has no spin polarisation.", "k_mesh": [9, 7], "values": {"normal_stiffness_GPa_per_nm": 92.9, "breathing_mode_per_cm": 44.1, "breathing_mode_share_of_rigid_motion": 0.71, "shear_stiffness_GPa_per_nm": 33.0, "shear_modes_per_cm": [21.1, 32.2], "gap_between_outermost_nuclei_angstrom": 0.291, "nearest_atoms": "O–O", "nearest_distance_angstrom": 2.9, "work_of_separation_J_per_m2": 0.389, "rigid_pull_angstrom_and_J_per_m2": [[-0.3585, 0.0987], [-0.1785, 0.0195], [0.0015, 0.0], [0.1815, 0.013], [0.3615, 0.0421], [0.5415, 0.0776], [0.7215, 0.1141], [0.9015, 0.1485], [1.0815, 0.1797]], "one_layer_as_it_lies_in_the_joint": {"method": "HSE06 plus r²SCAN's spin–orbit shift", "band_gap_eV": 2.75}, "bilayer": {"method": "HSE06 plus r²SCAN's spin–orbit shift", "band_gap_eV": 0.56}}, "structure_before_relaxing": {"lattice_angstrom": [[6.4089, 0.0, 0.0], [-3.2045, 8.7231, 0.0], [0.0, 0.0, 22.68]], "symbols": ["Au", "O", "O", "O", "Se", "Se", "O", "Se", "Au", "O", "O", "O", "O", "O", "O", "Au", "O", "O", "Se", "Se", "O", "O", "Se", "O", "Au", "O", "O", "O", "O", "O"], "positions_angstrom": [[0.152, 5.962, 9.682], [0.13, 4.555, 11.155], [0.18, 7.363, 8.21], [2.167, 6.056, 9.484], [0.2, 2.862, 10.696], [2.283, 0.0, 8.411], [-1.839, 5.788, 9.385], [3.404, 5.861, 10.696], [3.356, 2.761, 9.682], [5.371, 2.667, 9.484], [1.366, 2.935, 9.385], [1.309, 0.0, 7.094], [3.384, 1.36, 8.21], [1.656, 0.0, 9.924], [3.334, 4.168, 11.155], [3.052, 2.761, 14.113], [5.043, 2.935, 13.816], [3.074, 4.168, 15.586], [3.005, 5.861, 15.127], [4.126, 0.0, 12.842], [3.025, 1.36, 12.641], [1.038, 2.667, 13.915], [-0.2, 2.862, 15.127], [-2.167, 6.056, 13.915], [-0.152, 5.962, 14.113], [1.839, 5.788, 13.816], [-0.18, 7.363, 12.641], [5.099, 0.0, 11.525], [4.753, 0.0, 14.355], [-0.13, 4.555, 15.586]], "layer": [0, 0, 0, 0, 0, 0, 0, 0, 0, 0, 0, 0, 0, 0, 0, 1, 1, 1, 1, 1, 1, 1, 1, 1, 1, 1, 1, 1, 1, 1]}, "structure": {"lattice_angstrom": [[6.2776, 0.0, 0.0], [-3.1388, 8.3945, 0.0], [0.0, 0.0, 22.68]], "symbols": ["Au", "O", "O", "O", "Se", "Se", "O", "Se", "Au", "O", "O", "O", "O", "O", "O", "Au", "O", "O", "Se", "Se", "O", "O", "Se", "O", "Au", "O", "O", "O", "O", "O"], "positions_angstrom": [[0.264, 5.723, 9.678], [0.232, 4.36, 11.166], [0.251, 7.092, 8.25], [2.235, 5.87, 9.511], [0.333, 2.698, 10.663], [2.285, 0.0, 8.495], [-1.676, 5.515, 9.382], [3.472, 5.696, 10.663], [3.403, 2.672, 9.678], [5.374, 2.525, 9.511], [1.463, 2.879, 9.382], [1.187, 0.0, 7.342], [3.39, 1.303, 8.25], [1.807, 0.0, 10.057], [3.371, 4.034, 11.166], [2.891, 2.676, 13.848], [4.836, 2.912, 13.543], [2.95, 4.02, 15.336], [2.764, 5.669, 14.887], [3.963, 0.0, 12.629], [2.872, 1.317, 12.407], [0.919, 2.34, 13.853], [-0.375, 2.726, 14.887], [-2.219, 6.055, 13.853], [-0.247, 5.719, 13.848], [1.697, 5.483, 13.542], [-0.267, 7.078, 12.407], [5.047, 0.0, 11.456], [4.466, 0.0, 14.179], [-0.189, 4.375, 15.336]], "layer": [0, 0, 0, 0, 0, 0, 0, 0, 0, 0, 0, 0, 0, 0, 0, 1, 1, 1, 1, 1, 1, 1, 1, 1, 1, 1, 1, 1, 1, 1]}, "run_times": ["r²SCAN+rVV10 relaxation of the lattice in the DFT code, 2 runs (30 atoms): 1,948 to 3,003 s each on 16 vCPUs (AMD EPYC).", "r²SCAN+rVV10 relaxation, 3 runs (15 to 30 atoms): 76 to 939 s each on 16 vCPUs (AMD EPYC, Intel Xeon).", "r²SCAN+rVV10 single points, 21 runs (30 atoms): 155 to 1,812 s each on 16 vCPUs (AMD EPYC, Intel Xeon).", "r²SCAN+rVV10 band edges, 4 runs (15 to 30 atoms): 18 to 162 s each on 16 vCPUs (AMD EPYC, Intel Xeon).", "r²SCAN spin–orbit band edges, 2 runs (15 to 30 atoms): 83 to 222 s each on 60 vCPUs (AMD EPYC).", "HSE06 band edges, 2 runs (15 to 30 atoms): 227 to 391 s each on 16 vCPUs (AMD EPYC)."]}